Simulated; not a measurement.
{"formula": "RbI", "space_group": "Pm-3m", "property": "refractive index and optical absorption", "method": {"name": "r²SCAN+rVV10 by independent particles, moved to HSE06's gap, without excitons, local fields, phonons or spin–orbit coupling", "program": "dft", "known_error": "In our tests on 54 crystals with direct gaps over 1.2 eV, it missed the refractive index measured below the gap by 3% on average, while Abbe numbers were about a quarter too high, and absorption near the edge was often only half the measured."}, "notes": ["The onsets rest on HSE06's gap, which is too narrow in such halides, and leave out excitons, which lower a real edge and so take back part of that error. In our tests on five, that gap lay from 1.5 eV under the measured edge of absorption to 0.3 above it.", "The remaining notes are on the crystal's structure and ground state.", "The gap of a halide in r²SCAN+rVV10 is typically 25 to 35% too narrow, by our tests."], "caution": "Some of these results are doubtful; see the notes after them.", "structure": {"cell": {"a": 4.368}, "sites": [["Rb", "1a", 0, 0, 0], ["I", "1b", 0.5, 0.5, 0.5]], "relaxed_in": "r²SCAN+rVV10", "starting_structure": "a calculated one from the Materials Project"}, "values": {"refractive_index_at_long_wavelengths": 1.82, "electronic_permittivity": 3.3, "refractive_index_at_589_nm": 1.86, "abbe_number": 26, "onset_of_direct_absorption_at_1_per_μm_eV": 4.85, "onset_above_band_gap_eV": 0.29, "onset_of_direct_absorption_at_10_per_μm_eV": 5.59, "direct_absorption_at_589_nm_per_μm": 0, "efficiency_of_an_ideal_solar_cell_0.5_μm_thick_by_direct_absorption_percent": 0.0}, "measured": ["Measured on RbI (NaCl type, Fm-3m): electronic permittivity 2.63.", "Measured on RbI (rock salt, Fm-3m): electronic permittivity 2.61.", "Measured on RbI (Fm-3m): electronic permittivity 2.6 (square of refractive index).", "Measured on RbI (Fm-3m): refractive index 1.647 (single crystal, at 589 nm, 298 K)."], "ground_state": {"method": "r²SCAN+rVV10", "program": "dft", "energy_above_hull_meV_per_atom": 0, "magnetic_order": "none"}, "notes_on_the_results": {"notes": ["Every transition is moved up by 0.38 eV, which makes the least direct gap 4.83 eV, as in HSE06. The band gap in HSE06 is 4.56 eV, and without phonons nothing is absorbed between the two.", "The transition across r²SCAN+rVV10's least direct gap, at Γ, is allowed: its Kane energy 2|p|²/m is 9.79 eV, as a mean over polarisations. That is summed over the 3 transitions within about 0.03 eV of the lowest.", "Up to 12 eV, the mean ε₂, smoothed by 0.1 eV, has peaks of 8.3 at 7.0 eV, 5.6 at 7.9 eV and 4.9 at 9.2 eV.", "Spin–orbit coupling, which is left out, narrows the least direct gap by 0.36 eV, and may move the onsets by as much."]}, "run_times": {"this_property": ["HSE06 single point with band energies (2 atoms, 54 k-points, bands at 2 k-points): 5 s on 16 vCPUs (AMD EPYC).", "r²SCAN+rVV10 single point with independent-particle optics (2 atoms, 256 k-points, 28 bands, k·p interpolation between the k-points): 11 s on 4 vCPUs (AMD EPYC).", "r²SCAN+rVV10 single point with independent-particle optics (2 atoms, 256 k-points, 1 k-point for the optics, 8 empty bands): 5 s on 4 vCPUs (AMD EPYC).", "Together these used 2.4 vCPU-minutes."]}}